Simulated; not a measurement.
{"formula": "Ga2V2O7", "space_group": "C2/c", "property": "Bader charges", "method": {"name": "r²SCAN+U (U = 1 eV on V), with Bader's analysis of the density", "program": "our DFT code", "known_error": "In our tests on over 100 crystals, our DFT code's and VASP's mean charges of an element differed by 0.01 e in the median, and by about 0.3 e at most, in perchlorates, where our DFT code's match a calculation with all the electrons."}, "notes": ["Sites are numbered by element in the order of the structure's list, and are given only where an element's atoms differ by 0.05 e or more.", "A Bader charge is not an oxidation state: in a salt it's usually smaller, and in an alloy it also counts how the atoms share the space.", "Our own script averages the atoms' charges, and gives any maximum of the density on a bond between two like atoms of a non-metal or metalloid to those atoms.", "The remaining notes are on the crystal's structure and ground state.", "r²SCAN+U can choose the wrong magnetic order, or give one to a crystal that really has none.", "A U can give moments to a compound with one d electron that really has none, as it does the metal SrVO₃, and VO₂, whose ions really pair."], "caution": "The crystal's structure or ground state is in some doubt; see the notes after the results.", "values": {"mean_charges_e": {"Ga": 2.01, "V": 2.18, "O": -1.2}, "charges_of_unlike_sites_e": {"O1": -1.04, "O2": -1.29, "O3": -1.13, "O4": -1.25}, "mean_basin_volumes_Å3": {"Ga": 7.9, "V": 7.8, "O": 14.2}}, "structure": {"cell": {"a": 6.426, "b": 8.319, "c": 10.155, "beta": 105.02}, "sites": [["Ga", "8f", 0.0394, 0.1777, 0.4899], ["V", "8f", 0.2394, 0.4756, 0.1973], ["O", "4e", 0, 0.4998, 0.25], ["O", "8f", 0.053, 0.0263, 0.6313], ["O", "8f", 0.1882, 0.2969, 0.1085], ["O", "8f", 0.2231, 0.3423, 0.5915]], "relaxed_in": "r²SCAN+U (U = 1 eV on V)", "starting_structure": "a calculated one from the Alexandria database"}, "ground_state": {"method": "r²SCAN+U", "program": "our DFT code", "energy_above_hull_meV_per_atom": 77, "magnetic_order": "ferromagnetic", "kind_of_order_is_decided_in_this_method": false}, "notes_on_the_results": {"notes": ["The remaining notes are on the crystal's structure and ground state.", "The magnetic order is undecided, since the lowest states are too close to rank with confidence.", "The gap depends on the order: in r²SCAN+U and on the same k-points, another state, with opposed spins and no net moment, has a gap that is 0.25 eV wider."]}, "run_times": {"this_property": ["Our DFT code, r²SCAN+U single point with Bader charges (22 atoms, 180 k-points, spin-polarised): 44 s on 16 vCPUs (AMD EPYC)."]}}